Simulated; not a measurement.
{"formula": "Sr2NpZrO6", "space_group": "C2/m", "property": "magnetic ground state among collinear orders", "method": {"name": "r²SCAN", "program": "dft", "known_error": "On compounds of Ce, Yb and the actinides in our tests, it told rightly whether a magnet has a net moment or is an antiferromagnet in 29 of 41, and gave moments to 30 of 43 that have no magnetic order."}, "notes": ["The moments are spins alone, and a site's is that within a sphere whose radius is about 0.4 of its atom's shortest bond.", "The values with spin–orbit coupling rest on a further run, with no atom moved and the spins started along c. All the others leave it out. A small change in an actinide's spin doesn't show that the coupling matters little.", "A partly filled 5f shell has several states in r²SCAN, and a calculation can end in one that is up to 0.1 eV per atom above the lowest, with another gap and another ranking of the magnetic orders.", "The moments on neptunium are the spins alone, without the orbital moment, which opposes the spin and is usually as large or larger. The real moments on neptunium, and their order, may be quite different, or they may vanish.", "r²SCAN puts the filled 5f levels of neptunium too high and the empty ones too low, so the real gap may be much wider than r²SCAN's, as it was by 1.5 to 2 eV in our tests of three dioxides.", "With spin–orbit coupling a gap in r²SCAN is usually too narrow, so it needn't be nearer the real one than the gap without."], "caution": "Some of these results are doubtful; see the notes after them.", "values": {"magnetic_order": "antiferromagnetic", "kind_of_order_is_decided_in_this_method": true, "net_moment_μB_per_formula_unit": 0.0, "site_moments_μB": {"Np": [2.58, -2.58]}, "with_spin_orbit": {"sizes_of_spin_moments_μB": {"Np": 2.44}}, "without_it_on_the_same_k_points": {"sizes_of_spin_moments_μB": {"Np": 2.58}}, "list_of_orders": [{"order": "the ground state's order (spins opposed in all of the Np–Np pairs at 5.93 Å and 1/4 at 5.97 Å)", "energy_meV_per_magnetic_atom": -1.0}, {"order": "spins opposed in none of the Np–Np pairs at 5.93 Å and 3/4 at 5.97 Å", "energy_meV_per_magnetic_atom": -0.9}, {"order": "spins opposed in half of the Np–Np pairs at 5.93 Å and half at 5.97 Å", "energy_meV_per_magnetic_atom": -0.7}, {"order": "spins opposed in half of the Np–Np pairs at 5.93 Å and 3/4 at 5.97 Å", "energy_meV_per_magnetic_atom": -0.4}, {"order": "parallel spins", "energy_meV_per_magnetic_atom": 0}]}, "structure": {"cell": {"a": 10.239, "b": 5.967, "c": 5.98, "beta": 125.07}, "sites": [["Sr", "4i", 0.2485, 0, 0.7311], ["Np", "2a", 0, 0, 0], ["Zr", "2d", 0, 0.5, 0.5], ["O", "4i", 0.2584, 0, 0.1583], ["O", "8j", 0.0569, 0.2557, 0.3156]], "relaxed_in": "r²SCAN", "starting_structure": "a calculated one from the Open Quantum Materials Database"}, "ground_state": {"method": "r²SCAN", "program": "dft", "energy_above_hull_meV_per_atom": 23}, "notes_on_the_results": {"notes": ["By their coarse meshes of k-points, the list's energies can be several meV off.", "Spins are opposed in all of the Np–Np pairs at 5.93 Å and in 1/4 at 5.97 Å.", "This is the lowest state found from seven collinear starts. The list's distances and energies, per Np, are from rougher runs with fewer k-points, on the structure relaxed from parallel spins. With the full k-points, and relaxed only where that promised a gain, this state lies 1.0 meV per Np below parallel spins. Relaxing this order promised next to no gain, so its structure is the one to which the parallel start relaxed. The list leaves out further states, from −0.1 up."]}}